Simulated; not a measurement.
{"formula": "Sc6PS4", "space_group": "Cmcm", "property": "band gap", "method": {"name": "HSE06, without phonons or spin–orbit coupling", "program": "dft", "known_error": "In our tests HSE06 closed several narrow gaps, of up to 0.3 eV, and an optical one of 0.75 eV. A zero can also be false where the real crystal has a lower symmetry."}, "notes": ["The calculation keeps the crystal's symmetry, so it could miss a gap that needs orbitals or charges to order, or atoms to pair."], "values": {"band_gap_eV": 0.0}, "structure": {"cell": {"a": 3.647, "b": 11.981, "c": 18.332}, "sites": [["Sc", "4a", 0, 0, 0], ["Sc", "4c", 0, 0.1719, 0.25], ["Sc", "8f", 0, 0.2709, 0.5964], ["Sc", "8f", 0, 0.4451, 0.1667], ["P", "4c", 0, 0.8274, 0.25], ["S", "8f", 0, 0.0846, 0.1269], ["S", "8f", 0, 0.3584, 0.0394]], "relaxed_in": "r²SCAN", "starting_structure": "a calculated one from the Alexandria database"}, "ground_state": {"method": "r²SCAN", "program": "dft", "energy_above_hull_meV_per_atom": 30, "band_gap_eV": 0.0, "magnetic_order": "none"}, "run_times": {"this_property": ["HSE06 single point with band energies (22 atoms, 54 k-points, bands at 14 k-points): 46 s on 32 vCPUs (AMD EPYC)."]}}